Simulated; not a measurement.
{"formula": "Ba12PdAu6", "space_group": "R-3", "property": "relaxed structure and formation energy", "method": {"name": "r²SCAN", "program": "dft", "known_error": "On alloys and other crystals with few anions or none in our tests, it missed measured formation enthalpies by 0.05 eV per atom and volumes by 1.5% on average. Its competing phases and elements may have used any of our builds. Put on one zero, their energies agreed within 0.13 meV per atom in nine of ten, but about one magnetic run in fifty ended in another state."}, "notes": ["A learned potential took the relaxation's first steps, and DFT finished it. No distortion of lower symmetry was looked for, except any that an order of spins or orbitals brings, so the crystal may be unstable against one.", "The values with spin–orbit coupling rest on a further run, with no atom moved. All the others leave it out.", "The hull is built from a list of measured and predicted phases of these elements, in the same method. Most of those were relaxed by a learned potential and then loosely by DFT, which in a few left the potential's cell as it was.", "In our tests the cohesive energies of 22 transition metals missed by 0.4 eV per atom on average, and a compound carries its elements' errors in proportion.", "The states at the Fermi level are averaged over about 0.1 eV.", "A label such as Ba1 counts that element's sites, in the structure's order.", "The formation energy is relative to bcc Ba, fcc Pd (ferromagnetic in r²SCAN, unlike the real metal; the moments lower that metal by about 10 meV per Pd atom) and fcc Au.", "Our list of phases has no other structure of this formula, so none was compared."], "structure": {"cell": {"a": 14.516, "c": 13.619}, "sites": [["Ba", "18f", 0.0264, 0.215, 0.3934], ["Ba", "18f", 0.038, 0.2008, 0.8822], ["Pd", "3a", 0, 0, 0], ["Au", "18f", 0.0449, 0.2656, 0.6461]], "relaxed_in": "r²SCAN", "before_relaxation": {"source": "a calculated one from the Alexandria database", "space_group": "R-3", "cell": {"a": 14.674, "c": 13.733}, "sites": [["Ba", "18f", 0.0266, 0.2134, 0.3919], ["Ba", "18f", 0.0364, 0.1994, 0.8809], ["Pd", "3a", 0, 0, 0], ["Au", "18f", 0.0434, 0.2649, 0.6447]]}}, "values": {"formation_energy_eV_per_atom": -0.573, "energy_above_hull_meV_per_atom": 21, "cohesive_energy_eV_per_atom": 3.16, "band_gap_eV": 0.0, "states_at_fermi_level_per_eV_per_atom": 0.79, "unenhanced_sommerfeld_coefficient_mJ_per_K2_per_mol_of_atoms": 1.87, "density_g_per_cm3": 5.89, "volume_Å3_per_atom": 43.6, "magnetic_order": "none", "formation_energy_with_spin_orbit_eV_per_atom": -0.572, "band_gap_with_spin_orbit_eV": 0.0, "states_at_fermi_level_with_spin_orbit_per_eV_per_atom": 0.83, "dimensions_of_bonding": 3, "is_polar": false, "nearest_neighbours_Å": {"Ba–Pd": 3.13, "Ba–Au": 3.22}, "neighbours": {"Ba1": "4 Au at 3.22 to 3.50 Å and 5 Ba at 4.13 to 4.33 Å", "Ba2": "1 Pd at 3.13 Å, 3 Au (1 at 3.31, 1 at 3.34 and 1 at 3.83 Å) and 1 Ba at 4.02 Å", "Pd": "6 Ba at 3.13 Å [octahedron, angles 84 to 96°]", "Au": "7 Ba at 3.22 to 3.83 Å"}, "lowest_mixture_of_other_formulas": [{"formula": "Ba3Au2", "space_group": "R-3", "share_of_atoms": 0.526, "formation_energy_eV_per_atom": -0.657, "structure_is_from": "the Materials Project"}, {"formula": "Ba2Au", "space_group": "Fd-3m", "share_of_atoms": 0.316, "formation_energy_eV_per_atom": -0.562, "structure_is_from": "Alexandria"}, {"formula": "Ba2Pd", "space_group": "R3m", "share_of_atoms": 0.158, "formation_energy_eV_per_atom": -0.452, "structure_is_from": "OQMD"}], "energy_above_that_mixture_meV_per_atom": 21}, "notes_on_the_results": {"notes": ["The relaxed crystal is itself among the listed phases, one from Alexandria.", "No lower state came from starting with parallel or opposed spins."]}, "run_times": {"relaxation_and_ground_state": ["The learned potential PET-MAD, first guess at the structure, which DFT may not use (19 atoms): 10 s on 4 vCPUs (Intel Xeon).", "r²SCAN single point, 10 runs: from 6 s (19 atoms, 54 k-points, light settings) to 65 s (38 atoms, 3×3×3 k-mesh, spin-polarised, light settings) on 16 vCPUs, summing to 5.3 min.", "r²SCAN relaxation, 2 runs (19 atoms): 14 s (128 k-points, 2 steps) and 38 s (54 k-points, 6 steps) on 16 vCPUs.", "r²SCAN single point with band energies (19 atoms, 4×4×4 k-mesh, bands at 70 k-points): 44 s on 16 vCPUs (Intel Xeon).", "r²SCAN single point with density of states (19 atoms, 3×3×3 k-mesh, 6×6×6 k-mesh for the density of states): 11 s on 16 vCPUs (AMD EPYC).", "r²SCAN+SOC single point with density of states (19 atoms, 3×3×3 k-mesh, 6×6×6 k-mesh for the density of states): 42 s on 16 vCPUs (AMD EPYC).", "Together these used 2.1 vCPU-hours."]}}